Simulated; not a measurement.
{"material": "Cmcm CaAg(111) on P6₃/m Nb₃Te₄(11-20)", "family": "joints between two conductors", "design": {"substrate": "Nb3Te4", "film": "CaAg", "fit": 1}, "method": "One abrupt interface between two stoichiometric slabs in vacuum, at 0 K, with the film strained to the substrate. Indices are on the axes of each space group's standard setting. Each crystal was relaxed beforehand in r²SCAN+rVV10 in VASP. The learned potential PET-MAD ranked its faces and endings, and with D3 chose the arrangement, and but for magnetic metals and some other magnets set the film's thinning and inner displacements and each slab's far face, which DFT holds as they are. r²SCAN+rVV10 in our DFT code (PAW, 480 eV, dipole correction) relaxed up to 6 Å on each side of the interface, and the same atoms of each slab alone, for up to three pairs of endings. The values are those of the pair with the highest work of separation less the cost of its two cuts, which is the potential's less what the bare slabs gain in DFT.", "check_against_measurements": {"summary": "The works were compared with published values for 30 pairs. The 6 pairs of solid elements, whose values rest on estimated surface energies, were 0.27 J/m² off (root mean square), but the 24 of a metal on a carbide, nitride or boride, mostly measured as liquid drops and then raised by 28% (the median by which the solid metals' calculated surface energies exceed their liquids' measured surface tensions), were 1.3 J/m² too high on average, and their differences hardly beat predicting none (1.15 against 1.26 J/m²). The work functions of 41 faces, nearly all of elements, were 0.31 eV off, and 0.11 eV too low on average. Works between other compounds, and the distance, are unchecked. About a fifth of the library was added after this comparison: most of its magnets, ordered alloys and semimetals, every crystal of over 24 atoms, and those with Pr, Nd or a noble gas.", "properties": {"work of separation": {"bar": "missed, with an error in a change of 1.18 J/m², against a bar of 0.45 and 1.44 for predicting no change", "least_change_taken_as_resolved": "1.45 J/m²"}, "contact potential": {"bar": "missed, with an error in a change of 0.41 eV, against a bar of 0.30 and 0.82 for predicting no change", "least_change_taken_as_resolved": "0.45 eV"}}}, "warnings": ["Nothing tests how far the two crystals would react in time, or whether this interface could be grown. Other faces, endings or oxygen contents can give very different values."], "caution": "Some of these results are doubtful; see the notes after them.", "substrate": {"formula": "Nb3Te4", "space_group": "P6_3/m", "lattice_lengths_A": [10.752, 10.752, 3.648], "face": "(11-20)", "cells_in_the_ending": 1, "outer_planes_before_relaxing": "Te, Nb at 0.7 Å, Te at 1.1 Å, Nb at 1.5 Å (the cut goes through a plane of Te₂, and leaves it partly filled, with Te)", "on_the_relaxed_bare_face": "each element's outermost atom lies at a depth of 0.0 Å for Te and 1.3 Å for Nb", "bare_work_function_eV": 4.6}, "film": {"formula": "CaAg", "space_group": "Cmcm", "lattice_lengths_A": [3.979, 11.276, 4.695], "face": "(111)", "cells_in_the_ending": 1, "outer_planes_before_relaxing": "CaAg, CaAg at 0.9 Å, CaAg at 3.0 Å", "on_the_relaxed_bare_face": "each element's outermost atom lies at a depth of 0.0 Å for Ag and 0.1 Å for Ca", "note": "The lattice lengths are the unstrained crystal's, and the bare levels the strained film's.", "bare_work_function_eV": 3.26}, "fit": "4 cells of CaAg(111) on 2 of Nb₃Te₄(11-20), with [11-2] along [0001], in 135.9 Å² and 148 atoms; the film is strained by −0.9% and −4.7% in the plane and +1.9% along its normal", "values": {"work_of_separation_J_per_m2": 1.12, "shortest_distance_across_A": 2.82, "contact_potential_eV": -1.33}, "standard_errors": {}, "definitions": {"work_of_separation_J_per_m2": "The energy to part the interface into two relaxed slabs, with the film still strained.", "shortest_distance_across_A": "The shortest distance between an atom of the substrate and one of the film.", "contact_potential_eV": "The film's work function less the substrate's, on the bare faces that join."}, "search": ["the learned potential PET-MAD, with D3's dispersion, relaxed 32 placings, and has a work of separation of 1.15 J/m² for this one", "Nb₃Te₄ ends, before relaxing and in one cell of its face, in Te, Nb at 0.7 Å, Te at 1.1 Å, Nb at 1.5 Å (the cut goes through a plane of Te₂, and leaves it partly filled, with Te)", "CaAg ends, before relaxing and in one cell of its face, in CaAg, CaAg at 0.9 Å, CaAg at 3.0 Å"], "other_endings": [], "bonding": "shortest distance across 2.82 Å (Ag–Nb, the film's atom first); contacts within 1.17 times their covalent radii and 0.7 Å of both atoms' shortest: Ag–Nb 4.4 per nm² at 2.82–3.49 Å, Ca–Te 11.8 per nm² at 2.91–3.44 Å, Ag–Te 5.2 per nm² at 2.99–3.30 Å, Ca–Nb 2.2 per nm² at 3.20–3.72 Å", "structure": {"cell_A": [[7.296, 0.0, 0.0], [0.0, 18.623, 0.0], [0.0, 0.0, 40.32]], "symbols": "Te Nb Te Nb Te Te Nb Nb Te Te Nb Te Nb Te Te Nb Te Nb Te Te Nb Nb Te Te Nb Te Nb Te Te Nb Te Nb Te Te Nb Nb Te Te Nb Te Nb Te Te Nb Te Nb Te Te Nb Nb Te Te Nb Te Nb Te Te Nb Te Nb Te Te Nb Nb Te Te Nb Te Nb Te Te Nb Te Nb Te Te Nb Nb Te Te Nb Te Nb Te Ag Ca Ca Ag Ag Ca Ca Ag Ag Ca Ca Ag Ag Ca Ca Ag Ag Ca Ca Ag Ag Ca Ca Ag Ag Ca Ca Ag Ag Ca Ca Ag Ag Ca Ca Ag Ag Ca Ca Ag Ag Ca Ca Ag Ag Ca Ca Ag Ag Ca Ca Ag Ag Ca Ca Ag Ag Ca Ca Ag Ag Ca Ca Ag", "substrate_atoms": 84, "positions_from_the_learned_potential_A": [[0.91, 3.09, 6.54], [2.74, 1.36, 7.8], [0.91, 12.88, 7.97], [2.74, 4.37, 8.53], [0.92, 17.91, 8.03], [0.91, 6.47, 8.82], [0.91, 15.3, 9.23], [2.74, 13.26, 10.05], [2.73, 2.26, 10.35], [2.74, 9.89, 10.09], [0.91, 4.42, 10.74], [2.74, 15.82, 11.22], [0.91, 8.35, 11.53], [0.91, 12.45, 12.19], [2.74, 6.18, 12.18], [2.74, 10.25, 12.88], [0.91, 3.14, 13.33], [2.74, 14.07, 13.75], [0.91, 8.71, 14.31], [0.91, 16.09, 14.37], [0.91, 5.7, 14.41], [2.74, 3.61, 15.38], [2.74, 11.85, 15.43], [2.74, 0.6, 15.49], [0.91, 13.86, 16.05], [2.74, 6.17, 16.47], [0.91, 17.68, 16.92], [0.91, 3.07, 17.55], [2.74, 15.5, 17.61], [2.75, 0.97, 18.26], [0.89, 12.39, 18.84], [2.75, 4.72, 19.01], [0.92, 18.08, 19.71], [0.95, 6.85, 19.42], [0.9, 14.99, 19.83], [2.7, 13.05, 20.87], [2.77, 2.6, 20.95], [2.74, 10.34, 21.39], [0.87, 4.69, 21.16], [2.7, 15.66, 21.85], [1.3, 8.1, 21.86], [2.71, 5.93, 22.81], [4.56, 3.09, 6.54], [6.39, 1.36, 7.8], [4.56, 12.88, 7.97], [6.38, 4.37, 8.53], [4.56, 17.91, 8.03], [4.56, 6.47, 8.82], [4.56, 15.3, 9.23], [6.39, 13.26, 10.05], [6.38, 2.26, 10.35], [6.38, 9.89, 10.09], [4.56, 4.42, 10.74], [6.38, 15.82, 11.22], [4.56, 8.35, 11.53], [4.56, 12.45, 12.19], [6.39, 6.18, 12.18], [6.38, 10.25, 12.88], [4.56, 3.14, 13.33], [6.38, 14.07, 13.75], [4.56, 8.71, 14.31], [4.56, 16.09, 14.37], [4.56, 5.7, 14.41], [6.38, 3.61, 15.38], [6.38, 11.85, 15.43], [6.38, 0.6, 15.49], [4.56, 13.86, 16.05], [6.38, 6.17, 16.47], [4.56, 17.68, 16.92], [4.57, 3.07, 17.55], [6.38, 15.5, 17.61], [6.38, 0.96, 18.25], [4.54, 12.41, 18.86], [6.38, 4.75, 18.99], [4.57, 18.07, 19.7], [4.52, 6.87, 19.49], [4.57, 15.01, 19.89], [6.37, 12.98, 20.85], [6.38, 2.52, 20.9], [6.38, 9.98, 21.48], [4.65, 4.71, 21.21], [6.44, 15.65, 21.84], [4.22, 8.14, 22.01], [6.43, 6.5, 22.69], [6.75, 11.08, 33.78], [5.48, 13.88, 33.65], [5.43, 8.34, 33.02], [4.16, 11.11, 32.84], [0.46, 8.57, 30.93], [6.49, 11.35, 30.72], [6.45, 15.14, 30.07], [5.16, 8.6, 29.85], [5.11, 10.71, 27.82], [0.25, 8.95, 27.77], [0.1, 12.68, 26.98], [2.62, 10.75, 26.55], [5.76, 8.61, 25.22], [4.61, 11.26, 23.85], [0.83, 10.5, 24.01], [7.12, 13.22, 23.62], [3.1, 6.43, 33.78], [1.83, 9.23, 33.65], [1.79, 3.68, 33.02], [0.51, 6.46, 32.84], [4.11, 3.91, 30.93], [2.84, 6.69, 30.72], [2.8, 10.48, 30.07], [1.51, 3.95, 29.85], [1.48, 6.02, 28.01], [3.71, 3.95, 27.77], [3.73, 8.01, 27.39], [6.1, 6.21, 27.26], [2.15, 3.67, 24.85], [0.91, 6.58, 25.15], [4.65, 5.56, 24.92], [3.05, 8.66, 24.57], [6.75, 1.77, 33.78], [5.48, 4.57, 33.65], [5.43, 17.65, 33.02], [4.16, 1.8, 32.84], [0.46, 17.88, 30.93], [6.49, 2.04, 30.72], [6.45, 5.83, 30.07], [5.16, 17.91, 29.85], [5.02, 1.27, 27.75], [0.23, 18.19, 27.7], [0.05, 3.22, 26.95], [2.54, 1.3, 26.27], [5.93, 17.94, 25.06], [4.54, 1.91, 23.75], [0.87, 1.04, 23.22], [6.86, 3.78, 23.84], [3.1, 15.74, 33.78], [1.83, 18.54, 33.65], [1.79, 12.99, 33.02], [0.51, 15.77, 32.84], [4.11, 13.23, 30.93], [2.84, 16.0, 30.72], [2.8, 1.17, 30.07], [1.51, 13.26, 29.85], [1.41, 15.35, 27.9], [3.79, 13.45, 27.68], [3.73, 17.22, 27.21], [6.13, 15.5, 26.83], [2.31, 13.07, 24.88], [0.97, 15.88, 24.64], [4.61, 14.94, 24.17], [3.22, 17.9, 24.33]], "relaxed_positions_A": [[0.91, 3.09, 6.54], [2.74, 1.36, 7.8], [0.91, 12.88, 7.97], [2.74, 4.37, 8.53], [0.92, 17.91, 8.03], [0.91, 6.47, 8.82], [0.91, 15.3, 9.23], [2.74, 13.26, 10.05], [2.73, 2.26, 10.35], [2.74, 9.89, 10.09], [0.91, 4.42, 10.74], [2.74, 15.82, 11.22], [0.91, 8.35, 11.53], [0.91, 12.45, 12.19], [2.74, 6.18, 12.18], [2.74, 10.25, 12.88], [0.91, 3.14, 13.33], [2.74, 14.07, 13.75], [0.91, 8.71, 14.31], [0.91, 16.09, 14.37], [0.91, 5.7, 14.41], [2.74, 3.61, 15.38], [2.74, 11.85, 15.43], [2.74, 0.6, 15.49], [0.91, 13.86, 16.05], [2.74, 6.17, 16.47], [0.91, 17.68, 16.92], [0.91, 3.09, 17.58], [2.75, 15.51, 17.61], [2.76, 0.94, 18.24], [0.9, 12.44, 18.86], [2.76, 4.75, 19.04], [0.92, 18.09, 19.71], [0.97, 6.87, 19.48], [0.91, 15.04, 19.83], [2.72, 13.11, 20.88], [2.77, 2.61, 20.96], [2.75, 10.39, 21.4], [0.9, 4.7, 21.2], [2.69, 15.73, 21.87], [1.31, 8.17, 21.9], [2.72, 5.99, 22.84], [4.56, 3.09, 6.54], [6.39, 1.36, 7.8], [4.56, 12.88, 7.97], [6.38, 4.37, 8.53], [4.56, 17.91, 8.03], [4.56, 6.47, 8.82], [4.56, 15.3, 9.23], [6.39, 13.26, 10.05], [6.38, 2.26, 10.35], [6.38, 9.89, 10.09], [4.56, 4.42, 10.74], [6.38, 15.82, 11.22], [4.56, 8.35, 11.53], [4.56, 12.45, 12.19], [6.39, 6.18, 12.18], [6.38, 10.25, 12.88], [4.56, 3.14, 13.33], [6.38, 14.07, 13.75], [4.56, 8.71, 14.31], [4.56, 16.09, 14.37], [4.56, 5.7, 14.41], [6.38, 3.61, 15.38], [6.38, 11.85, 15.43], [6.38, 0.6, 15.49], [4.56, 13.86, 16.05], [6.38, 6.17, 16.47], [4.56, 17.68, 16.92], [4.58, 3.09, 17.57], [6.38, 15.51, 17.61], [6.38, 0.94, 18.23], [4.55, 12.46, 18.87], [6.38, 4.81, 19.03], [4.58, 18.06, 19.7], [4.52, 6.89, 19.56], [4.57, 15.05, 19.91], [6.38, 12.99, 20.86], [6.38, 2.58, 20.89], [6.39, 10.01, 21.44], [4.64, 4.73, 21.26], [6.46, 15.67, 21.86], [4.24, 8.2, 22.08], [6.45, 6.53, 22.72], [6.72, 11.11, 33.81], [5.45, 13.91, 33.68], [5.4, 8.37, 33.05], [4.12, 11.14, 32.87], [0.43, 8.6, 30.96], [6.45, 11.38, 30.75], [6.41, 15.17, 30.1], [5.13, 8.63, 29.89], [5.07, 10.72, 27.84], [0.22, 8.98, 27.79], [0.06, 12.7, 26.97], [2.58, 10.76, 26.56], [5.72, 8.56, 25.21], [4.58, 11.25, 23.88], [0.8, 10.49, 24.03], [7.07, 13.18, 23.61], [3.07, 6.46, 33.81], [1.8, 9.26, 33.68], [1.75, 3.71, 33.05], [0.48, 6.49, 32.87], [4.08, 3.94, 30.96], [2.8, 6.72, 30.75], [2.76, 10.51, 30.1], [1.48, 3.97, 29.89], [1.44, 6.04, 28.05], [3.67, 3.97, 27.8], [3.73, 8.01, 27.38], [6.1, 6.24, 27.27], [2.12, 3.68, 24.81], [0.92, 6.57, 25.17], [4.68, 5.54, 24.93], [3.02, 8.66, 24.58], [6.72, 1.8, 33.81], [5.45, 4.6, 33.68], [5.4, 17.68, 33.05], [4.12, 1.83, 32.87], [0.43, 17.91, 30.96], [6.45, 2.06, 30.75], [6.41, 5.86, 30.1], [5.13, 17.94, 29.89], [4.99, 1.29, 27.82], [0.19, 18.2, 27.71], [0.05, 3.24, 26.94], [2.57, 1.34, 26.28], [5.87, 17.87, 25.04], [4.5, 1.92, 23.69], [0.84, 1.04, 23.12], [6.83, 3.77, 23.81], [3.07, 15.77, 33.81], [1.8, 18.57, 33.68], [1.75, 13.02, 33.05], [0.48, 15.8, 32.87], [4.08, 13.25, 30.96], [2.8, 16.03, 30.75], [2.76, 1.2, 30.1], [1.48, 13.29, 29.89], [1.35, 15.36, 27.9], [3.74, 13.46, 27.67], [3.71, 17.23, 27.2], [6.11, 15.52, 26.81], [2.27, 13.06, 24.88], [0.94, 15.83, 24.59], [4.59, 14.91, 24.1], [3.17, 17.91, 24.3]], "largest_force_eV_per_A": 0.026}, "notes_on_the_results": {"warnings": ["Alone, the slab of Nb₃Te₄ has rearranged, moving an atom of Te by 1.3 Å. Its bare levels are that slab's, and the work is measured against it."]}, "run_times": ["structure search with the learned potential PET-MAD and D3 (148 atoms): 208 s on 16 vCPUs (AMD EPYC).", "r²SCAN+rVV10 relaxation of a slab in our DFT code, 3 runs (64 to 148 atoms): 69 to 652 s each on 16 vCPUs (Intel Xeon).", "r²SCAN+rVV10 single point of a slab in our DFT code (148 atoms): 296 s on 60 vCPUs (Intel Xeon).", "r²SCAN+rVV10 single point of a slab in our DFT code, 2 runs (64 to 84 atoms): 100 to 149 s each on 16 vCPUs (Intel Xeon)."]}